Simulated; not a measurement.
{"formula": "Cd3ZnSe4", "space_group": "P-43m", "property": "point defect", "of": {"defect": "Se on Zn's site"}, "method": {"name": "DD-RSH-CAM supercell at one k-point, with the atoms held where r²SCAN+rVV10 left them after a search in PBEsol, and corrected for its size", "program": "VASP 6.6.1, with our DFT code for the band gap and the permittivities, and pydefect 0.10.1 for the correction", "known_error": "This sort of defect wasn't checked systematically, but donors' levels deeper than 0.1 eV were 0.4 eV from measured ones on average, and anion vacancies' 0.2 eV."}, "notes": ["Charges from +4 to −2 were calculated, in a supercell of 48 atoms whose images lie 10.4 Å apart. There, at one mean-value k-point, away from Γ, VASP relaxed 25 defect structures with PBEsol, and then, with r²SCAN+rVV10, the best at each charge that the defect held. A relaxation stops, often at its first step in the second functional, once it is predicted to gain under 4 meV more in the first or 8 meV in the second, and that gain is counted. One that runs out of steps may have up to 50 meV left. The size correction (after Kumagai and Oba) uses a static permittivity of 9.8.", "Only the nearest neighbours are listed, so longer bonds may be left out.", "The remaining notes are on the crystal's structure and ground state.", "The gap in r²SCAN+rVV10 is typically 20 to 30% too narrow, by our tests."], "caution": "Some of these results are doubtful; see the notes after them.", "structure": {"cell": {"a": 5.984}, "sites": [["Cd", "3c", 0, 0.5, 0.5], ["Zn", "1a", 0, 0, 0], ["Se", "4e", 0.2376, 0.2376, 0.2376]], "relaxed_in": "r²SCAN+rVV10", "starting_structure": "a calculated one from the Materials Project"}, "values": {"host_band_gap_eV": 2.21, "stable_charges": [2, 1, 0, -2], "further_charges_may_be_stable": true, "transition_levels": [{"charges": "+2/+1", "above_valence_band_eV": 0.45, "below_conduction_band_eV": 1.77}, {"charges": "+1/0", "above_valence_band_eV": 0.73, "below_conduction_band_eV": 1.49}, {"charges": "0/-2", "above_valence_band_eV": 2.01, "below_conduction_band_eV": 0.2}]}, "ground_state": {"method": "r²SCAN+rVV10", "program": "our DFT code", "energy_above_hull_meV_per_atom": 9, "magnetic_order": "none"}, "notes_on_the_results": {"notes": ["VASP then ran DD-RSH-CAM on five of the defect's structures and on the perfect cell, with the atoms held. Those are the states that were stable in r²SCAN or might become so, and the hybrid hasn't tested any other charge. The valence-band top is the perfect cell's highest level, moved by r²SCAN's step from its k-point to the true top, and the gap of 2.2 eV is DD-RSH-CAM's by our DFT code. DD-RSH-CAM's share of exact exchange falls from 100% at short range to 15% at long range, which is the inverse of the crystal's electronic permittivity, and is half way between at 0.4 Å.", "As the Fermi level rises through the gap, the defect's charge goes from +2 to +1, then 0, then −2. (+2/+1) lies 0.45 eV above the valence-band top and 1.77 eV below the conduction-band bottom. (+1/0) lies 0.73 eV above the valence-band top and 1.49 eV below the conduction-band bottom. (0/−2) lies 2.01 eV above the valence-band top and 0.20 eV below the conduction-band bottom. It takes more than one electron at once, but there the charge −1 lies 0.03 eV higher, so near that a negative U isn't shown.", "Counting from the valence-band top, the study from r²SCAN+rVV10's energies, in HSE06's gap of 1.7 eV, has (+2/+1) at 0.19 eV; (+1/0) at 0.48 eV; (0/−2) at 1.55 eV. That puts (+2/+1) 1.51 eV, (+1/0) 1.22 eV and (0/−2) 0.15 eV below HSE06's conduction-band bottom.", "At a charge of +2, it has 4 Se at 2.58 Å, where Zn had 4 Se at 2.46 Å. At a charge of +1, with one unpaired electron and 83% of the atoms' spin on two Se, it has 4 Se at 2.54 to 3.04 Å, where Zn had 4 Se at 2.46 Å, and lies 0.5 Å off the site. At a charge of 0, it has 3 Se at 2.56 to 2.60 Å, where Zn had 4 Se at 2.46 Å (of which 1 Se is now 3.37 Å away), and lies 0.9 Å off the site. At a charge of −2, it has 2 Se at 2.52 to 2.95 Å and 2 Cd at 2.74 to 2.78 Å, where Zn had 4 Se at 2.46 Å (of which 2 Se are now 3.53 to 3.56 Å away), and lies 1.7 Å off the site, and one Se atom has moved 1.5 Å away from the defect's site.", "That near the conduction-band bottom, and at so high a charge, (0/−2) may not lie in the gap at all, given the error of the correction for the cell's size."]}, "run_times": {"this_property": ["Our DFT code, r²SCAN DFPT permittivity and Born charges with their ground state (8 atoms, 108 k-points, 500-point k-mesh for the density and further k-points of its own for the field's response): 2.0 min on 4 vCPUs (Intel Xeon Platinum 8488C).", "Our DFT code, RPA@r²SCAN dielectric matrix at one q-point with its ground state (8 atoms, 4 k-points, 894 empty bands, 150 eV screening cutoff): 12 s on 16 vCPUs (Intel Xeon).", "Our DFT code, DD-RSH-CAM single point (8 atoms, 5×5×5 k-mesh): 24 s on 16 vCPUs (AMD EPYC).", "Our DFT code, r²SCAN single point, 2 runs (8 atoms): 8 s (54 k-points) and 8 s (256 k-points) on 4 vCPUs (AMD EPYC).", "Our DFT code, r²SCAN single point with band energies, 3 runs (8 atoms): from 5 s (5×5×5 k-mesh, bands at 4 k-points) to 9 s (54 k-points, bands at 19 k-points) on 4 vCPUs (AMD EPYC), summing to 21 s.", "Our DFT code, HSE06 single point (8 atoms, 5×5×5 k-mesh): 32 s on 16 vCPUs (AMD EPYC).", "Our DFT code, r²SCAN DFPT Γ-point phonons, permittivity and Born charges with their ground state (8 atoms, 108 k-points, 500-point k-mesh for the density and further k-points of its own for the field's response): 44 s on 16 vCPUs (AMD EPYC).", "pydefect, finite-size charge corrections, 27 runs: 2 to 3 s each on 4 vCPUs, summing to 62 s.", "Its runs, timed or not, include those on the perfect crystal, and the semilocal search for the defect's structures."]}}